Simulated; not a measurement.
{"formula": "TaAs2", "space_group": "C2/m", "property": "Seebeck coefficient against doping and temperature", "of": {"carriers": "electrons"}, "method": {"name": "Boltzmann equation at a constant relaxation time, on HSE06's bands with spin–orbit coupling, as our own script fitted them to its levels and r²SCAN's", "program": "The DFT code and BoltzTraP2 26.3.1", "known_error": "In our tests on five undoped semimetals at 300 K, it had the wrong sign in two, and missed the measured coefficients by 8 to 79 μV/K, while it gave another, Fe₂VAl, a false gap of about 1 eV. In later tests with the DFT code on ScAs and WSi₂, whose bands overlap by over 1 eV, it had the right signs, and missed their small coefficients by up to 7 μV/K. Our only test on a doped crystal whose bands overlap by over 0.1 eV in r²SCAN was Cu₃SbSe₄, which is really a semiconductor, and there it missed measured coefficients by up to 370 μV/K."}, "notes": ["BoltzTraP2 interpolated the bands from 534 k-points that symmetry leaves distinct, and misses further points near the edges by about 2 meV.", "Each mass is that of one parabolic band with as many electrons and the same conductivity or Seebeck coefficient. Those are of the electrons alone, and count the undoped crystal's own among them.", "The values without an axis are for grains of all orientations side by side. In so low a symmetry the axes are the conductivity's principal ones, which are found anew at each doping and temperature.", "While one sign of carrier conducts, the coefficient depends on how the relaxation time changes with energy, and not on its length. The second set of values has scattering in proportion to the density of states, which in doped crystals missed measurements by more, nearly always falling short, and sometimes had the wrong sign. Among undoped semimetals it had the measured sign in CoSi, NbP, NbAs, TaAs and ScAs, but on r²SCAN's bands not in Fe₂VAl.", "Doping only moves the Fermi level in the static crystal's bands, which is crude at 10²¹ per cm³. Phonon drag and polarons are left out, and whether the crystal can be so doped or so heated isn't calculated."], "caution": "Some of these results are doubtful; see the notes after them.", "structure": {"cell": {"a": 9.365, "b": 3.417, "c": 7.799, "beta": 119.76}, "sites": [["Ta", "4i", 0.1574, 0, 0.1962], ["As", "4i", 0.1399, 0, 0.5279], ["As", "4i", 0.4055, 0, 0.1058]], "relaxed_in": "r²SCAN", "starting_structure": "a calculated one from the Materials Project"}, "values": {"net_doping_per_cm3": [1e+18, 1e+19, 1e+20, 1e+21], "seebeck_coefficient_microvolt_per_K": {"300 K": [-15, -29, -70, -25], "600 K": [-28, -35, -83, -49], "900 K": [-35, -39, -73, -69]}, "seebeck_coefficient_with_scattering_by_density_of_states_microvolt_per_K": {"300 K": [-52, -52, -39, -6], "600 K": [-56, -57, -54, -12], "900 K": [-49, -49, -52, -18]}, "seebeck_coefficient_by_axis_microvolt_per_K": {"best conducting": {"300 K": [-58, -64, -66, -24], "600 K": [-75, -79, -97, -46], "900 K": [-81, -84, -102, -65]}, "second": {"300 K": [-3, -18, -72, -26], "600 K": [-14, -22, -82, -51], "900 K": [-23, -27, -68, -72]}, "third": {"300 K": [83, 63, -84, -25], "600 K": [52, 44, -46, -51], "900 K": [36, 32, -15, -72]}}, "conductivity_over_relaxation_time_1e18_per_ohm_m_s": {"300 K": [7.6, 7.8, 15, 89], "600 K": [14, 14, 18, 86], "900 K": [22, 22, 25, 82]}, "conductivity_over_relaxation_time_by_axis_1e18_per_ohm_m_s": {"best conducting": {"300 K": [12, 12, 25, 130], "600 K": [20, 20, 28, 130], "900 K": [29, 29, 35, 120]}, "second": {"300 K": [7.1, 7.3, 13, 93], "600 K": [14, 14, 17, 90], "900 K": [23, 23, 25, 85]}, "third": {"300 K": [4.1, 3.9, 6.0, 44], "600 K": [9.1, 9.0, 9.4, 43], "900 K": [15, 15, 15, 42]}}, "undoped_seebeck_coefficient_microvolt_per_K": {"300 K": -14, "600 K": -27, "900 K": -34}, "undoped_seebeck_coefficient_with_scattering_by_density_of_states_microvolt_per_K": {"300 K": -52, "600 K": -56, "900 K": -49}, "undoped_seebeck_coefficient_by_axis_microvolt_per_K": {"best conducting": {"300 K": -57, "600 K": -74, "900 K": -81}, "second": {"300 K": -1, "600 K": -13, "900 K": -22}, "third": {"300 K": 85, "600 K": 53, "900 K": 37}}, "undoped_conductivity_over_relaxation_time_1e18_per_ohm_m_s": {"300 K": 7.6, "600 K": 14, "900 K": 22}, "undoped_conductivity_over_relaxation_time_by_axis_1e18_per_ohm_m_s": {"best conducting": {"300 K": 11, "600 K": 20, "900 K": 29}, "second": {"300 K": 7.1, "600 K": 14, "900 K": 23}, "third": {"300 K": 4.2, "600 K": 9.1, "900 K": 15}}, "undoped_carriers_of_each_sign_per_cm3": {"300 K": 2.8e+19, "600 K": 6.9e+19, "900 K": 1.2e+20}, "fermi_level_above_the_conduction_band_bottom_eV": {"300 K": [0.08, 0.08, 0.15, 0.44], "600 K": [0.1, 0.1, 0.15, 0.43], "900 K": [0.11, 0.11, 0.15, 0.42]}, "conductivity_mass_in_electron_masses": {"300 K": [0.15, 0.16, 0.2, 0.32], "600 K": [0.2, 0.2, 0.22, 0.33], "900 K": [0.24, 0.24, 0.25, 0.35]}, "seebeck_mass_in_electron_masses": {"300 K": [0.45, 0.47, 0.58, 0.83], "600 K": [0.6, 0.6, 0.65, 0.82], "900 K": [0.69, 0.7, 0.72, 0.8]}, "highest_power_factor_over_relaxation_time_1e10_W_per_m_K2_s": {"300 K": 9.1, "600 K": 28, "900 K": 45}, "doping_at_that_power_factor_per_cm3": {"300 K": 4e+20, "600 K": 4e+20, "900 K": 6e+20}, "seebeck_coefficient_at_that_power_factor_microvolt_per_K": {"300 K": -44, "600 K": -79, "900 K": -90}, "with_a_coefficient_of_at_least_100_microvolt_per_K": {"highest_power_factor_over_relaxation_time_1e10_W_per_m_K2_s": {"900 K": 41}, "doping_at_that_power_factor_per_cm3": {"900 K": 4e+20}, "seebeck_coefficient_at_that_power_factor_microvolt_per_K": {"900 K": -100}}, "overlap_of_these_bands_eV": 0.1}, "ground_state": {"method": "r²SCAN", "program": "dft", "energy_above_hull_meV_per_atom": 0, "magnetic_order": "none"}, "notes_on_the_results": {"notes": ["The bands are r²SCAN's, corrected by a fit to HSE06's own levels at 60 k-points. Near the edges the fit misses a point that is left out of it by about 8 meV, on average.", "The bands have an overlap of 0.10 eV, against an overlap of 0.18 eV in r²SCAN with spin–orbit coupling. A narrow gap or an overlap can change much with the method, and these results with it. HSE06 was made self-consistent on a thin k-mesh, which can widen a narrow gap by about 0.05 eV.", "Within 0.3 eV of their bottom, the conduction bands have minima at a point near k = (0, 0.05, 0.5) (2 valleys), at a point near k = (0.98, 0.13, −0.48) (2 valleys, 0.08 eV higher) and at a point near k = (0.95, 0.13, 0.03) (2 valleys, 0.25 eV higher). Here k is in the reciprocal axes of the conventional cell. Valleys with a barrier of under 15 meV between them count as one.", "If the real crystal has a gap, even HSE06 may leave it too narrow or closed, since the structure was relaxed without one, which can move the bonds that set it.", "The undoped crystal's own electrons and holes change the coefficient by 10 μV/K or more up to 10¹⁹ per cm³ at 300 K, up to 10²⁰ at 600 K and up to 10²⁰ at 900 K, and the second set's often at heavier doping and lower temperature too. Those values hang on the overlap, and on giving electrons and holes the same relaxation time.", "The undoped values hang on the overlap, and the coefficient above all on the assumption that electrons and holes have the same relaxation time.", "The highest power factor is sought among the dopings of 10¹⁷ to 10²¹ per cm³ that give the coefficient the carriers' own sign, and leave the Fermi level within 0.5 eV of the overlap. At 300, 600 and 900 K its coefficient is under 100 μV/K in size, so the carriers' own conduction of heat would leave a poor thermoelectric."]}, "run_times": {"this_property": ["r²SCAN+SOC single point with band energies, 8 runs (6 atoms, 480 k-points): from 14 s (bands at 4 k-points) to 32 s (bands at 124 k-points) on 16 vCPUs (AMD EPYC), summing to 3.0 min.", "Gaussian-process model of a hybrid's correction to the bands, 3 runs: 1 to 2 s each on 4 vCPUs (Intel Xeon), summing to 5 s.", "HSE06+SOC single point with band energies, 2 runs (6 atoms, 30 k-points, light settings): 55 s (bands at 20 k-points) and 86 s (bands at 28 k-points) on 16 vCPUs (AMD EPYC).", "BoltzTraP2, band interpolation and Boltzmann transport (6 atoms, 5 bands, 534 irreducible k-points): 7 s on 4 vCPUs (AMD EPYC).", "BoltzTraP2, band interpolation and search for valleys (6 atoms, 5 bands, 534 irreducible k-points): 6 s on 4 vCPUs (Intel Xeon).", "Together these used 86 vCPU-minutes."]}}